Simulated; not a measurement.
{"formula": "Pd13Sn2", "space_group": "P-1", "property": "electric field gradients and quadrupole couplings", "method": {"name": "r²SCAN", "program": "our DFT code", "known_error": "In our tests on 74 crystals, 83 quadrupole couplings of various elements lay typically 10% from the measured ones, and within 25% four times in five, though small ones can be far off."}, "notes": ["The gradients are for atoms at rest. Vzz is the tensor's principal value of largest size. A coupling is the size of eQVzz/h, for the isotope's tabulated quadrupole moment Q (Stone, IAEA, INDC(NDS)-0833, 2021). A site's number counts its element's sites in the structure's order.", "Spin–orbit coupling is left out, which can move the gradients at and beside Sn. In our tests it moved some heavy elements' by next to nothing, and Bi's in Bi₂Se₃ by over half."], "caution": "Some of these results are doubtful; see the notes after them.", "structure": {"cell": {"a": 4.821, "b": 6.26, "c": 8.378, "alpha": 102.4, "beta": 106.25, "gamma": 97.78}, "sites": [["Pd", "1a", 0, 0, 0], ["Pd", "2i", -0.0004, 0.0003, 0.3322], ["Pd", "2i", 0.2013, 0.3964, 0.599], ["Pd", "2i", 0.2021, 0.3992, 0.9338], ["Pd", "2i", 0.3985, 0.7993, 0.1999], ["Pd", "2i", 0.3998, 0.8009, 0.8669], ["Pd", "2i", 0.3999, 0.8023, 0.5348], ["Sn", "2i", 0.1978, 0.4006, 0.2656]], "relaxed_in": "r²SCAN", "starting_structure": "a calculated one from the Open Quantum Materials Database"}, "values": {"sites": {"Pd1": {"Vzz_1e21_V_per_m2": 4.31, "asymmetry": 0.64, "Vzz_axis": "towards a neighbouring Sn", "isotope": "105Pd", "quadrupole_coupling_size_MHz": 68.8, "highest_NQR_line_MHz": 19.3}, "Pd2": {"Vzz_1e21_V_per_m2": 2.42, "asymmetry": 0.37, "Vzz_axis": "along its bonds to Pd and Sn", "isotope": "105Pd", "quadrupole_coupling_size_MHz": 38.6, "highest_NQR_line_MHz": 11.3}, "Pd3": {"Vzz_1e21_V_per_m2": 2.97, "asymmetry": 0.93, "Vzz_axis": "at 55° to its shortest bond (to Pd)", "isotope": "105Pd", "quadrupole_coupling_size_MHz": 47.4, "highest_NQR_line_MHz": 12.7}, "Pd4": {"Vzz_1e21_V_per_m2": 3.11, "asymmetry": 0.52, "Vzz_axis": "at 69° to its shortest bond (to Pd)", "isotope": "105Pd", "quadrupole_coupling_size_MHz": 49.7, "highest_NQR_line_MHz": 14.2}, "Pd5": {"Vzz_1e21_V_per_m2": 2.04, "asymmetry": 0.71, "Vzz_axis": "along its bonds to Pd and Sn", "isotope": "105Pd", "quadrupole_coupling_size_MHz": 32.6, "highest_NQR_line_MHz": 9.05}, "Pd6": {"Vzz_1e21_V_per_m2": 2.9, "asymmetry": 0.23, "Vzz_axis": "at 28° to its shortest bond (to Sn)", "isotope": "105Pd", "quadrupole_coupling_size_MHz": 46.3, "highest_NQR_line_MHz": 13.7}, "Pd7": {"Vzz_1e21_V_per_m2": -3.71, "asymmetry": 0.04, "Vzz_axis": "at 42° to its shortest bond (to Pd)", "isotope": "105Pd", "quadrupole_coupling_size_MHz": 59.2, "highest_NQR_line_MHz": 17.8}, "Sn": {"Vzz_1e21_V_per_m2": 1.11, "asymmetry": 0.99}}}, "ground_state": {"method": "r²SCAN", "program": "our DFT code", "energy_above_hull_meV_per_atom": 0, "magnetic_order": "none"}, "notes_on_the_results": {"notes": ["By Löwdin's projections, Pd1's d orbitals hold 9.37 electrons, and dxy + dx²−y² − (dxz + dyz)/2 − dz² is +0.04, with z along the axis of Vzz; Pd4's d orbitals hold 9.36 electrons, and dxy + dx²−y² − (dxz + dyz)/2 − dz² is +0.03, with z along the axis of Vzz; Pd7's d orbitals hold 9.36 electrons, and dxy + dx²−y² − (dxz + dyz)/2 − dz² is −0.04, with z along the axis of Vzz. These counts move charge from anions to cations, so they compare only between sites with like neighbours, and to about 0.03 electron. A positive imbalance makes Vzz more positive, but uneven p orbitals, which aren't counted, often outweigh it.", "The gradient at Pd1, Pd2, Pd3, Pd4, Pd5, Pd6 and Pd7 is what is left of large parts that cancel. In our repeats of gradients over 0.3 × 10²¹ V/m² that passed our other checks, our DFT code's and VASP's sizes differed by over a quarter at 3 of 36 sites of Pd and 12 of 55 of Pt.", "At Sn, a coarser mesh of k-points may change the gradient by up to a quarter, or by 0.04 × 10²¹ V/m² where it is small.", "Where the asymmetry is near 1, Vzz's sign and axis say little."]}, "run_times": {"this_property": ["Our DFT code, r²SCAN single point with electric field gradients, 2 runs (15 atoms): 52 s (420 k-points) and 1.7 min (882 k-points) on 16 vCPUs.", "Our DFT code, r²SCAN single point (15 atoms, 420 k-points): 42 s on 16 vCPUs (AMD EPYC).", "Together these used 53 vCPU-minutes."]}}